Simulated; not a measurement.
{"material": "amorphous Ta₅₂Ga₂₆Ti₂₂ oxide", "nominal_atomic_percent": {"Ga": 8.31, "O": 68.05, "Ta": 16.61, "Ti": 7.03}, "how_its_cells_were_made": "The learned potential PET-MAD-S 1.6 cooled 6 melts of about 98 atoms (starting temperature 3800 to 4300 K) at 85 to 94 K/ps, with its pressure corrected to DFT's, to 45% of their starting temperature, and then to 300 K in a few ps. VASP, in r²SCAN+rVV10 without spin, then relaxed each glass's atoms and volume at 0 K. Springs kept the hot anions from pairing. So fast a quench leaves more disorder than a real glass has, and the composition may really crystallise or unmix.", "cell": "Number 2 of 6. One cell's values scatter about the glass's.", "atoms_in_the_cell": {"Ga": 8, "O": 66, "Ta": 16, "Ti": 7}, "structure": {"method": "A learned potential's quench, last relaxed in r²SCAN+rVV10 by our DFT code.", "cubic_cell_side_angstrom": 10.958, "positions_angstrom": {"Ga": [[5.61, 6.26, 0.3], [4.28, 8.34, 2.42], [5.46, 8.94, 10.49], [8.44, 5.91, 2.61], [8.39, 10.71, 7.97], [2.49, 4.79, 1.61], [2.15, 4.14, 6.07], [10.46, 2.76, 5.55]], "O": [[7.77, 9.01, 7.94], [1.34, 10.28, 9.48], [9.12, 10.65, 3.05], [10.28, 2.0, 2.14], [6.03, 10.29, 0.56], [3.73, 3.39, 10.38], [5.84, 6.77, 7.65], [1.53, 3.92, 7.76], [9.41, 7.34, 9.49], [10.16, 2.15, 8.61], [4.49, 1.15, 2.73], [0.32, 7.72, 4.54], [5.67, 1.55, 5.56], [0.74, 7.62, 10.64], [10.15, 4.62, 9.61], [3.24, 0.54, 0.46], [9.8, 9.85, 10.88], [8.11, 4.01, 2.4], [4.35, 6.98, 3.69], [6.61, 7.56, 10.03], [2.82, 9.36, 2.3], [5.83, 2.37, 0.45], [1.72, 1.97, 9.55], [1.49, 9.83, 5.82], [4.33, 5.23, 1.57], [10.21, 10.45, 8.25], [8.35, 7.06, 6.42], [1.39, 4.91, 0.03], [4.57, 7.77, 0.68], [9.69, 5.94, 1.19], [4.91, 3.42, 7.8], [0.78, 0.56, 0.78], [8.08, 5.3, 8.03], [3.21, 5.58, 8.93], [7.42, 0.29, 9.35], [8.34, 1.11, 0.94], [1.44, 6.03, 5.86], [0.38, 8.06, 7.79], [8.46, 0.98, 6.65], [9.59, 5.4, 4.3], [3.94, 10.7, 5.14], [5.83, 4.99, 10.02], [1.75, 0.74, 3.75], [9.53, 3.95, 6.6], [4.15, 9.54, 9.35], [0.3, 9.72, 2.34], [5.52, 9.47, 3.07], [7.11, 1.13, 3.46], [4.84, 1.26, 9.33], [6.79, 4.11, 6.05], [3.14, 7.83, 6.9], [1.48, 5.69, 2.81], [7.1, 5.83, 4.23], [9.16, 2.1, 4.47], [6.69, 6.17, 1.8], [9.58, 9.74, 5.31], [8.89, 7.74, 2.98], [3.12, 2.51, 5.69], [6.84, 10.19, 5.19], [2.7, 3.0, 1.87], [5.01, 3.93, 4.01], [3.86, 5.05, 6.09], [0.53, 1.43, 6.35], [7.5, 2.96, 9.24], [0.8, 3.84, 4.81], [2.55, 0.56, 7.63]], "Ta": [[10.86, 8.94, 9.63], [2.37, 0.64, 5.52], [3.31, 0.22, 9.44], [5.48, 0.08, 4.01], [8.54, 2.26, 2.57], [5.12, 3.22, 5.85], [8.24, 5.33, 5.83], [5.64, 3.23, 9.52], [1.34, 8.03, 6.27], [7.72, 7.25, 8.4], [4.08, 6.31, 7.47], [2.15, 3.91, 9.53], [0.55, 0.95, 8.28], [10.04, 8.97, 3.62], [5.44, 5.57, 3.22], [8.36, 0.23, 4.94]], "Ti": [[4.05, 2.06, 1.22], [1.93, 10.85, 2.08], [10.55, 6.09, 10.68], [6.84, 0.76, 10.89], [10.12, 0.14, 1.33], [0.49, 5.7, 4.26], [9.04, 3.73, 8.52]]}}, "density": {"method": "The volume that VASP's r²SCAN+rVV10 gave after the learned potential's quench.", "known_error": "It was 4% from the measured density (root mean square) in 45 oxide glasses and dense films.", "g_per_cm3": 6.11}, "thermal_conductivity": {"method": "Calculated by the harmonic theory of Allen and Feldman, in r²SCAN+rVV10 without spin, by our plane-wave PAW DFT code. That relaxed the cell's atoms again at its volume, to 0.003 eV/Å, and found its force constants by perturbation theory, at 500 eV and Γ. They were interpolated to 4×4×4 wavevectors, with the long-ranged forces of the Born charges. A mode's diffusivity sums its couplings to the others by the heat flux, and we gave that sum's delta function a Gaussian's standard deviation of 1.1 meV, which is four spacings of the lower half of the modes. The modes have Bose–Einstein statistics, and the structure is frozen at every temperature. Anharmonicity, the long free paths of sound waves, any electrons' heat and a film's interfaces are left out.", "known_error": "It usually reads low, and it failed its check on films. For about 55 bulk oxide glasses at room temperature, it gave a median 0.8 of the measured value, and 0.65 to 1.1 for eight in ten. About a quarter of those were measured as diffusivities, which we multiplied by our own heat capacities. For 19 oxide and nitride films the median was 0.8 too, but that range was 0.5 to 1.6, and it predicted the changes between one laboratory's films no better than assuming none. In–Zn and In–Ga–Zn oxides read 0.45 to 0.75, and no oxide of Hf or Zr could be checked. Other temperatures are nearly unchecked, and the cold values can be much lower still, as Si₃N₄'s was at 100 K.", "cautions": ["Some of these results are doubtful; see the notes after them."], "at_300_k_w_per_m_k": 0.752, "along_x_y_and_z_at_300_k_w_per_m_k": [0.752, 0.798, 0.706], "by_temperature_w_per_m_k": {"100 K": 0.396, "150 K": 0.531, "200 K": 0.627, "250 K": 0.699, "300 K": 0.752, "400 K": 0.823, "500 K": 0.865, "600 K": 0.891}, "notes_on_the_results": {"cautions": ["In this cell, some interpolated modes away from Γ are imaginary, and are left out."]}}, "dielectric_response": {"method": "Perturbation theory in r²SCAN+rVV10 by our DFT code, on a shifted 2×2×2 mesh, with the ions' part from the harmonic modes at Γ. One soft mode can dominate that part in a cell.", "known_error": "These weren't themselves checked against measurements. In 356 oxide cells both constants were a median 2% above those of a method in VASP, whose static constant erred by about 25% against measured oxides. That one was 1.6 to 1.8 times too high for five of nine films with much La or Zr, and only 0.4 to 0.6 of the four highest measured constants, those of Nb₂O₅, SrTa₂O₆, LaLuO₃ and a bismuth borate.", "electronic_dielectric_constant": 4.03, "static_dielectric_constant": 27.4, "mean_born_charges_e": {"Ga": 3.44, "O": -2.31, "Ta": 5.77, "Ti": 4.63}}, "run_times": ["r²SCAN+rVV10 relaxation, perturbation theory with a field and Allen–Feldman sums in our DFT code (97 atoms): 558 s on 16 vCPUs (AMD EPYC)."]}